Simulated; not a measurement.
{"formula": "LiTiVSe4", "space_group": "Cm", "property": "relaxed structure and formation energy", "method": {"name": "r²SCAN", "program": "dft", "known_error": "On magnetic metals in our tests, it missed measured formation enthalpies by 0.08 eV per atom and volumes by 2% on average. Its competing phases and elements may have used any of our builds. Put on one zero, their energies agreed within 0.13 meV per atom in nine of ten, but about one magnetic run in fifty ended in another state."}, "notes": ["DFT took every step of the relaxation. No distortion of lower symmetry was looked for, except any that an order of spins or orbitals brings, so the crystal may be unstable against one.", "The hull is built from a list of measured and predicted phases of these elements, in the same method. Most of those were relaxed by a learned potential and then loosely by DFT, which in a few left the potential's cell as it was.", "In our tests the cohesive energies of 22 transition metals missed by 0.4 eV per atom on average, and a compound carries its elements' errors in proportion.", "A label such as Se1 counts that element's sites, in the structure's order.", "Our list of phases has no other structure of this formula, so none was compared.", "r²SCAN can give a metal moments that are too large, or that the real one lacks, and can choose the wrong order."], "caution": "Some of these results are doubtful; see the notes after them.", "values": {"formation_energy_eV_per_atom": -1.214, "energy_above_hull_meV_per_atom": 8, "cohesive_energy_eV_per_atom": 4.22, "band_gap_eV": 0.0, "states_at_fermi_level_per_eV_per_atom": 0.09, "unenhanced_sommerfeld_coefficient_mJ_per_K2_per_mol_of_atoms": 0.21, "density_g_per_cm3": 4.79, "volume_Å3_per_atom": 20.87, "magnetic_order": "ferromagnetic", "kind_of_order_is_decided_in_this_method": false, "net_moment_μB_per_formula_unit": 2.0, "dimensions_of_bonding": 3, "is_polar": true, "nearest_neighbours_Å": {"Ti–Se": 2.5, "V–Se": 2.55, "Li–Se": 2.69}, "neighbours": {"Li": "6 Se (2 at 2.69, 3 at 2.72 and 1 at 2.80 Å) [LiSe₆ octahedron, angles 81 to 100°]", "Ti": "6 Se at 2.50 to 2.63 Å [TiSe₆ octahedron, angles 87 to 95°]", "V": "6 Se (3 at 2.55, 2 at 2.56 and 1 at 2.61 Å) [VSe₆ octahedron]", "Se1": "1 Ti at 2.50 Å, 2 V at 2.56 Å and 1 Li at 2.72 Å", "Se2": "2 V at 2.55 Å, 1 Ti at 2.63 Å and 2 Li at 2.69 Å", "Se3": "2 Ti at 2.58 Å, 1 V at 2.61 Å and 2 Li at 2.72 Å", "Se4": "2 Ti at 2.54 Å, 1 V at 2.55 Å and 1 Li at 2.80 Å"}, "shortest_distances_of_other_pairs_Å": {"Ti–V": 3.47, "Li–Li": 3.59, "Ti–Ti": 3.59, "V–V": 3.59, "Li–V": 3.81, "Li–Ti": 3.89}, "lowest_mixture_of_other_formulas": [{"formula": "V5Se8", "space_group": "C2/m", "share_of_atoms": 0.371, "formation_energy_eV_per_atom": -0.98, "structure_is_from": "the Materials Project"}, {"formula": "LiTi4Se8", "space_group": "C2/m", "share_of_atoms": 0.371, "formation_energy_eV_per_atom": -1.351, "structure_is_from": "Alexandria"}, {"formula": "Li2TiSe3", "space_group": "C2/m", "share_of_atoms": 0.171, "formation_energy_eV_per_atom": -1.364, "structure_is_from": "Alexandria"}, {"formula": "Li2Se", "space_group": "Fm-3m", "share_of_atoms": 0.086, "formation_energy_eV_per_atom": -1.429, "structure_is_from": "the Materials Project"}], "energy_above_that_mixture_meV_per_atom": 8, "lower_form_from_a_second_start": {"space_group": "Cm", "cell": {"a": 14.462, "b": 3.565, "c": 6.262, "beta": 63.13}, "sites": [["Li", "2a", 0, -0.5, 0], ["Ti", "2a", 0.2461, 0, 0.233], ["V", "2a", 0.7507, 0, 0.7641], ["Se", "2a", 0.138, 0, 0.7032], ["Se", "2a", 0.3699, 0, -0.2051], ["Se", "2a", 0.6259, 0, 0.2156], ["Se", "2a", 0.8598, 0, 0.3039]]}}, "structure": {"cell": {"a": 13.181, "b": 3.586, "c": 6.237, "beta": 82.46}, "sites": [["Li", "2a", 0, 0, 0], ["Ti", "2a", 0.2483, 0, 0.2746], ["V", "2a", 0.7515, 0, 0.7497], ["Se", "2a", 0.1332, 0, 0.6272], ["Se", "2a", 0.3622, 0, -0.1041], ["Se", "2a", 0.6362, 0, 0.1228], ["Se", "2a", 0.8671, 0, 0.3886]], "relaxed_in": "r²SCAN", "before_relaxation": {"source": "a calculated one, made by putting other elements into a structure from the Materials Project or the Crystallography Open Database and relaxing it with the learned potential PET-OMat", "space_group": "Cm", "cell": {"a": 13.834, "b": 3.565, "c": 6.191, "beta": 98.41}, "sites": [["Li", "2a", 0, 0, 0], ["Ti", "2a", 0.2512, 0, 0.3896], ["V", "2a", 0.7544, 0, 0.8489], ["Se", "2a", 0.1381, 0, 0.6675], ["Se", "2a", 0.3599, 0, 0.0651], ["Se", "2a", 0.6458, 0, 0.1557], ["Se", "2a", 0.8681, 0, 0.5657]]}}, "notes_on_the_results": {"notes": ["The states at the Fermi level are averaged over about 0.1 eV. Its bands overlap so little that this average may be what gives it most of them, so they and the Sommerfeld coefficient are only rough.", "The crystal's relaxation moved far from the starting structure.", "Through its 6 Se, Li shares edges with 2 Li, 3 Ti and 3 V, and corners with 3 Ti and 3 V. Through its 6 Se, Ti shares edges with 3 Li, 2 Ti and 4 V, and corners with 3 Li. Through its 6 Se, V shares edges with 3 Li, 4 Ti and 2 V, and corners with 3 Li.", "Started from a learned potential's guess instead, DFT relaxes the crystal into another form, with space group Cm and 20.57 Å³ per atom, which is 15 meV per atom lower, and which the energy above the hull doesn't count. That form is ferromagnetic, with moments of up to 1.74 μB within atomic spheres.", "Neighbours in that form: Li has 6 Se (2 at 2.69, 1 at 2.71 and 3 at 2.72 Å) [LiSe₆ octahedron, angles 82 to 98°]. Ti has 6 Se at 2.51 to 2.64 Å, 1 Li at 3.28 Å and 2 V at 3.41 Å [TiSe₆ octahedron, angles 85 to 97°]. V has 6 Se at 2.55 to 2.59 Å, 1 Li at 3.24 Å and 2 Ti at 3.41 Å [VSe₆ octahedron, angles 87 to 95°]. Se1 has 2 V at 2.56 Å, 1 Ti at 2.64 Å and 2 Li at 2.69 Å. Se2 has 1 Ti at 2.51 Å, 2 V at 2.55 Å and 1 Li at 2.72 Å. Se3 has 2 Ti at 2.53 Å, 1 V at 2.58 Å and 1 Li at 2.71 Å. Se4 has 1 V at 2.59 Å, 2 Ti at 2.60 Å and 2 Li at 2.72 Å. The shortest Li–Li distance is 3.56 Å, Ti–Ti 3.56 Å and V–V 3.56 Å.", "The other values and the later notes are of the crystal, and not of that form.", "The formation energy is relative to bcc Li, ω-Ti (lower in r²SCAN than its usual form), bcc V and trigonal Se.", "The magnetic order is undecided, since the lowest states are too close to rank with confidence.", "It has no gap, as the valence and conduction bands overlap, by at least 0.10 eV.", "Its bands, in r²SCAN, touch or overlap only slightly, and that functional can close a real gap."]}, "run_times": {"relaxation_and_ground_state": ["The learned potential PET-OMat, first guess at the structure, which DFT may not use (7 atoms): 9 s on 4 vCPUs (AMD EPYC).", "r²SCAN single point, 16 runs (7 atoms): from 16 s (240 k-points, light settings) to 54 s (288 k-points, spin-polarised, light settings) on 4 vCPUs (Intel Xeon), summing to 9.9 min.", "r²SCAN single point, 25 runs (spin-polarised): from 16 s (14 atoms, 120 k-points, light settings) to 4.3 min (28 atoms, 160 k-points) on 16 vCPUs, summing to 26 min.", "r²SCAN relaxation, 6 runs (spin-polarised): from 16 s (7 atoms, 288 k-points, 7 steps) to 18 min (28 atoms, 80 k-points, 14 steps) on 16 vCPUs, summing to 21 min.", "r²SCAN single point with band energies, 5 runs (7 atoms, 640 k-points, spin-polarised): from 51 s (bands at 16 k-points) to 99 s (bands at 15 k-points) on 16 vCPUs (Intel Xeon), summing to 5.8 min.", "Together these used 15 vCPU-hours."]}}